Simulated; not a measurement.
{"formula": "SiC", "space_group": "P3m1", "property": "effective masses", "method": {"name": "r²SCAN without spin–orbit coupling or phonons, as the bare bands' conductivity masses, averaged over each edge's carriers at 300 K", "program": "Our DFT code and BoltzTraP2 26.3.1", "known_error": "In our tests against HSE06 with spin–orbit coupling, r²SCAN's mean masses were 8% off for the electrons of 12 semiconductors and 13% off for the holes of nine, which were mostly too light."}, "notes": ["A carrier's mass is the harmonic mean over directions.", "The distance to the next band is the least at one k-point, among the states within 0.1 eV of the edge.", "Values are capped at 50 mₑ. A heavier mass is only rough, and the interpolation's noise can make it far too light.", "The remaining notes are on the crystal's structure and ground state.", "The gap in r²SCAN is typically 20 to 30% too narrow, by our tests."], "caution": "The crystal's structure or ground state is in some doubt; see the notes after the results.", "values": {"electron_mass_mₑ": 0.5, "electron_masses_by_direction_mₑ": {"in the ab plane": 0.34, "along c": "over 50"}, "electron_density_of_states_mass_mₑ": 1.2, "effective_density_of_conduction_states_at_300_K_per_cm3": 3.1e+19, "conduction_bottom_at": "L", "distance_to_the_next_conduction_band_eV": 0.09, "hole_mass_mₑ": 1.5, "hole_masses_by_direction_mₑ": {"in the ab plane": 1.2, "along c": 2.9}, "hole_density_of_states_mass_mₑ": 2.3, "effective_density_of_valence_states_at_300_K_per_cm3": 9e+19, "valence_top_at": "Γ", "distance_to_the_next_valence_band_eV": 0.0}, "measured": ["Measured on SiC (α, P63mc): electron mass 0.6 m_e (averaged effective mass).", "Measured on SiC (6H, P63mc): electron mass 0.42 m_e (in the basal plane, 300 K, average perpendicular to c).", "Measured on SiC (α, wurtzite, P63mc): electron mass 0.6 m_e.", "Measured on SiC (6H, P63mc): electron mass 0.42 m_e (in the basal plane).", "Measured on SiC (alpha, wurtzite, P63mc): electron mass 0.6 m_e (300 K).", "Measured on SiC (4H, P63mc): electron mass 0.42 m_e (in the basal plane, 300 K, average perpendicular to c).", "Measured on SiC (4H, P63mc): hole mass 1 m_e (density-of-states).", "Measured on SiC (4H, P63mc): hole mass 0.66 m_e (in the basal plane, uppermost valence band, optically detected cyclotron resonance).", "Measured on SiC (6H, P63mc): hole mass 1.85 m_e (along c).", "Measured on SiC (α, P63mc): hole mass 1 m_e (weighted average).", "Measured on SiC (4H, P63mc): hole mass 0.66 m_e (in the basal plane).", "Measured on SiC (4H, P63mc): hole mass 1.75 m_e (along c, 298 K).", "Measured on SiC (6H, P63mc): hole mass 1 m_e.", "Measured on SiC (4H, P63mc): hole mass 0.66 m_e (in the basal plane, 298 K).", "Measured on SiC (6H, P63mc): hole mass 1.85 m_e (along c, 298 K)."], "structure": {"cell": {"a": 3.079, "c": 35.243}, "sites": [["Si", "1a", 0, 0, 0], ["Si", "1a", 0, 0, 0.143], ["Si", "1a", 0, 0, 0.3572], ["Si", "1a", 0, 0, 0.5714], ["Si", "1a", 0, 0, 0.7143], ["Si", "1b", "1/3", "2/3", 0.0715], ["Si", "1b", "1/3", "2/3", 0.2857], ["Si", "1b", "1/3", "2/3", 0.4286], ["Si", "1b", "1/3", "2/3", 0.6429], ["Si", "1b", "1/3", "2/3", 0.8572], ["Si", "1c", "2/3", "1/3", 0.2143], ["Si", "1c", "2/3", "1/3", 0.5], ["Si", "1c", "2/3", "1/3", 0.7857], ["Si", "1c", "2/3", "1/3", 0.9286], ["C", "1a", 0, 0, 0.0536], ["C", "1a", 0, 0, 0.1965], ["C", "1a", 0, 0, 0.4109], ["C", "1a", 0, 0, 0.6249], ["C", "1a", 0, 0, 0.7679], ["C", "1b", "1/3", "2/3", 0.1252], ["C", "1b", "1/3", "2/3", 0.3392], ["C", "1b", "1/3", "2/3", 0.4822], ["C", "1b", "1/3", "2/3", 0.6966], ["C", "1b", "1/3", "2/3", 0.9109], ["C", "1c", "2/3", "1/3", 0.2679], ["C", "1c", "2/3", "1/3", 0.5536], ["C", "1c", "2/3", "1/3", 0.8392], ["C", "1c", "2/3", "1/3", 0.9822]], "relaxed_in": "r²SCAN", "starting_structure": "a measured one from the Crystallography Open Database"}, "ground_state": {"method": "r²SCAN", "program": "our DFT code", "energy_above_hull_meV_per_atom": 0, "magnetic_order": "none"}, "notes_on_the_results": {"notes": ["Electrons, whose edge lies at L: 0.34 mₑ in the ab plane and 51 along c, with a harmonic mean of 0.50. Their density-of-states mass, with all bands and valleys, is 1.15 mₑ. At the edge's own wavevector, the next band lies 0.11 eV higher. Among the states within 0.1 eV of the edge, that vertical distance falls to about 0.09 eV.", "Two bands meet at the valence top.", "The remaining notes are on the crystal's structure and ground state.", "Another structure of this formula is level with the crystal within the error of its estimate. The estimate rests on a stored DFT result in VASP's r²SCAN, shifted by a fit to the scale of our DFT code's r²SCAN. Only the shift depends on a structure that a learned potential relaxed."]}, "run_times": {"this_property": ["Our DFT code, r²SCAN single point with band energies, 6 runs (28 atoms, 64 k-points): from 7 s (bands at 27 k-points) to 42 s (bands at 320 k-points) on 16 vCPUs (AMD EPYC), summing to 2.9 min.", "BoltzTraP2, band interpolation and Boltzmann transport (28 atoms, 18 bands, 556 irreducible k-points): 18 s on 4 vCPUs (Intel Xeon).", "Together these used 47 vCPU-minutes."]}}